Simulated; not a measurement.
{"formula": "CaPt4P2", "space_group": "P4_2/mnm", "property": "orbital make-up of the electronic states", "method": {"name": "r²SCAN, with Löwdin's projections of the states", "program": "our DFT code", "known_error": "In our tests on 61 crystals, our DFT code and VASP agreed within 0.05 eV on a centre and 1 point on a share nine times in ten, but another choice of orbitals often changes a share by 10 to 60% of itself, and typically moves a centre by 0.1 eV, or by 0.3 for an early metal's d and 0.7 for a metal's p."}, "notes": ["Our DFT code projects the states on free atoms' orbitals, made orthogonal by Löwdin's method, and our own script averages over energy, so counts and shares are approximate.", "A shell's centre is the mean energy of the middle 80% of its filled states, over all its element's atoms, and its marks are the means around their 10% and 90% points. Its count includes its share of the bonds, so a formally empty shell has one too.", "Energies are from the Fermi level, and states are counted down to −12 eV, or −17 for P 3p. A shell may have gaps between its marks, so its centre is a mean and needn't be a level. Weight in a distant band can pull a mark far out, and the centre too.", "Densities of states are of both spins, and are converged to about 5%, except beside narrow peaks and in dips. Those at the Fermi level are averaged over about 0.1 eV, so beside a steep edge they take in its tail.", "The rest of the states lies in shells that aren't named, such as most elements' outer s, or in no orbital, as between the atoms. Most metals' empty p shells aren't projected on, so their neighbours' counts and shares take in part of that weight.", "The empty d shell of Ca is projected on for the shares, and not for the counts.", "The d shell of Ca is wide enough to take in part of the neighbours' states, so its weight at the Fermi level can be too high.", "These states are calculated without spin–orbit coupling, which would split Pt 5d."], "values": {"filled_shells": {"Pt 5d": {"electrons_per_atom": 8.9, "centre_eV": -3.88, "lower_mark_eV": -6.5, "upper_mark_eV": -1.5}, "P 3p": {"electrons_per_atom": 3.7, "centre_eV": -5.55, "lower_mark_eV": -8.0, "upper_mark_eV": -1.0}}, "states_at_the_fermi_level_per_eV_per_atom": 0.37, "mean_states_per_eV_per_atom_in_ranges_from_the_fermi_level": {"−1.5 to 0 eV": 0.47, "−0.3 to 0 eV": 0.38, "0 to 0.3 eV": 0.5, "0 to 1.5 eV": 0.36}, "shares_at_the_fermi_level_percent": {"Pt 5d": 52, "P 3p": 28, "Ca 3d": 7, "the rest": 13}, "states_at_the_fermi_level_per_eV_per_atom_of_its_element": {"Ca 3d": 0.18, "Pt 5d": 0.34, "P 3p": 0.37}}, "structure": {"cell": {"a": 7.823, "c": 3.698}, "sites": [["Ca", "2a", 0, 0, 0], ["Pt", "8i", 0.1869, 0.5661, 0], ["P", "4f", 0.2707, 0.2707, 0]], "relaxed_in": "r²SCAN", "starting_structure": "a calculated one from the Alexandria database"}, "ground_state": {"method": "r²SCAN", "program": "our DFT code", "energy_above_hull_meV_per_atom": 121, "magnetic_order": "none"}, "notes_on_the_results": {"notes": ["Within 1.5 eV of the Fermi level the density of states, per eV and atom and averaged over about 0.1 eV, is highest (0.58) at −0.50 eV. Within 1.5 eV of the Fermi level it is lowest (0.22) at +1.30 eV."]}, "run_times": {"this_property": ["Our DFT code, r²SCAN single point with density of states, 2 runs (14 atoms, 250 k-points, 1,458-point k-mesh for the density of states): 36 to 39 s each on 16 vCPUs (Intel Xeon).", "Of these, the runs added for the analysis of the shells (methods run: r²SCAN) used 10 vCPU-minutes.", "Of these, the runs added for the analysis of the Fermi level (methods run: r²SCAN) used 9.6 vCPU-minutes.", "A calculation may also rest on runs that weren't added for it."]}}